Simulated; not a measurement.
{"formula": "Ca2CuRhO6", "space_group": "P2_1/c", "property": "Bader charges", "method": {"name": "r²SCAN, with Bader's analysis of the density", "program": "our DFT code", "known_error": "In our tests on over 100 crystals, our DFT code's and VASP's mean charges of an element differed by 0.01 e in the median, and by about 0.3 e at most, in perchlorates, where our DFT code's match a calculation with all the electrons."}, "notes": ["A Bader charge is not an oxidation state: in a salt it's usually smaller, and in an alloy it also counts how the atoms share the space.", "Our own script averages the atoms' charges, and gives any maximum of the density on a bond between two like atoms of a non-metal or metalloid to those atoms.", "Electrons between the atoms, as in an electride, count as an atom's unless the density has a maximum there.", "The remaining notes are on the crystal's structure and ground state.", "Without a U, r²SCAN can turn an insulating oxide or halide with moments into a metal.", "r²SCAN can give a metal moments that are too large, or that the real one lacks, and can choose the wrong order."], "caution": "The crystal's structure or ground state is in some doubt; see the notes after the results.", "structure": {"cell": {"a": 5.316, "b": 5.522, "c": 9.244, "beta": 124.95}, "sites": [["Ca", "4e", 0.2343, 0.0603, 0.7489], ["Cu", "2a", 0, 0, 0], ["Rh", "2d", 0.5, 0, 0.5], ["O", "4e", 0.1567, 0.1973, 0.4539], ["O", "4e", 0.2584, 0.7053, 0.4518], ["O", "4e", 0.3444, 0.027, 0.2522]], "relaxed_in": "r²SCAN", "starting_structure": "a calculated one from the Alexandria database"}, "values": {"mean_charges_e": {"Ca": 1.61, "Cu": 1.39, "Rh": 1.82, "O": -1.07}, "mean_basin_volumes_Å3": {"Ca": 11.0, "Cu": 7.8, "Rh": 9.9, "O": 11.9}}, "ground_state": {"method": "r²SCAN", "program": "our DFT code", "energy_above_hull_meV_per_atom": 65, "magnetic_order": "ferromagnetic"}, "notes_on_the_results": {"notes": ["The remaining notes are on the crystal's structure and ground state.", "The ground state leaves out spin–orbit coupling, which is strong on Rh, and can change or remove the moments, and with them the order and any gap."]}, "run_times": {"this_property": ["Our DFT code, r²SCAN single point with Bader charges (20 atoms, 400 k-points, spin-polarised): 2.0 min on 16 vCPUs (Intel Xeon)."]}}